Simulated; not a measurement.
{"formula": "HgCd2", "space_group": "I4/mmm", "property": "Seebeck coefficient against doping and temperature", "of": {"carriers": "electrons"}, "method": {"name": "Boltzmann equation at a constant relaxation time, on r²SCAN's bands with spin–orbit coupling", "program": "The DFT code and BoltzTraP2 26.3.1", "known_error": "In our tests on six undoped semimetals at 300 K, it had the wrong sign in four, and missed the measured coefficients by 9 to 177 μV/K. In later tests with the DFT code on ScAs and WSi₂, whose bands overlap by over 1 eV, it had the right signs, and missed their small coefficients by up to 7 μV/K. Our only test on a doped crystal whose bands overlap by over 0.1 eV in r²SCAN was Cu₃SbSe₄, which is really a semiconductor, and there it missed measured coefficients by up to 340 μV/K."}, "notes": ["Each mass is that of one parabolic band with as many electrons and the same conductivity or Seebeck coefficient. Those are of the electrons alone, and count the undoped crystal's own among them.", "The values without an axis are for grains of all orientations side by side.", "While one sign of carrier conducts, the coefficient depends on how the relaxation time changes with energy, and not on its length. The second set of values has scattering in proportion to the density of states, which in doped crystals missed measurements by more, nearly always falling short, and sometimes had the wrong sign. Among undoped semimetals it had the measured sign in CoSi, NbP, NbAs, TaAs and ScAs, but on r²SCAN's bands not in Fe₂VAl.", "Doping only moves the Fermi level in the static crystal's bands, which is crude at 10²¹ per cm³. Phonon drag and polarons are left out, and whether the crystal can be so doped or so heated isn't calculated."], "caution": "Some of these results are doubtful; see the notes after them.", "structure": {"cell": {"a": 3.984, "c": 8.624}, "sites": [["Hg", "2a", 0, 0, 0], ["Cd", "4e", 0, 0, 0.3338]], "relaxed_in": "r²SCAN", "starting_structure": "a calculated one from the Materials Project"}, "values": {"seebeck_coefficient_microvolt_per_K": null}, "ground_state": {"method": "r²SCAN", "program": "dft", "energy_above_hull_meV_per_atom": 0, "magnetic_order": "none"}, "notes_on_the_results": {"notes": ["The interpolation misses further points by about 18 meV and puts a band edge 95 meV beyond every calculated level, which is more than our check allows. So the figures are only a guide, and aren't counted as this crystal's values.", "The undoped crystal's own electrons and holes change the coefficient by 10 μV/K or more up to 10²¹ per cm³ at 300 K, up to 10²¹ at 600 K and up to 10²¹ at 900 K, and the second set's often at heavier doping and lower temperature too. Those values, of which some even have their sign reversed, hang on the overlap, and on giving electrons and holes the same relaxation time. r²SCAN can close a real gap.", "The bands have an overlap of 4.73 eV, against an overlap of 4.86 eV without spin–orbit coupling. A narrow gap or an overlap can change much with the method, and these results with it.", "Within 0.3 eV of their bottom, the conduction bands have minima at a point near k = (0.38, 0.38, 1) (4 valleys). Here k is in the reciprocal axes of the conventional cell. Valleys with a barrier of under 15 meV between them count as one.", "BoltzTraP2 interpolated the bands from 841 k-points that symmetry leaves distinct, and misses further points in and around the overlap by about 18 meV.", "If the real crystal has a gap, even HSE06 may leave it too narrow or closed, since the structure was relaxed without one, which can move the bonds that set it.", "The undoped values hang on the overlap, and the coefficient above all on the assumption that electrons and holes have the same relaxation time.", "No doping that was calculated gives the coefficient the carriers' own sign, so they have no power factor."]}, "run_times": {"this_property": ["r²SCAN+SOC single point with band energies (3 atoms, 864 k-points, bands at 66 k-points): 31 s on 4 vCPUs (Intel Xeon).", "r²SCAN+SOC single point with band energies, 3 runs (3 atoms, 864 k-points): from 18 s (bands at 266 k-points) to 24 s (bands at 255 k-points) on 16 vCPUs (Intel Xeon), summing to 62 s.", "BoltzTraP2, band interpolation and Boltzmann transport (3 atoms, 7 bands, 841 irreducible k-points): 61 s on 4 vCPUs (AMD EPYC).", "BoltzTraP2, band interpolation and search for valleys (3 atoms, 7 bands, 841 irreducible k-points): 52 s on 4 vCPUs (AMD EPYC).", "Together these used 26 vCPU-minutes."]}}